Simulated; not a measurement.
{"formula": "SrCuAl2Si", "space_group": "I4mm", "property": "Bader charges", "method": {"name": "r²SCAN, with Bader's analysis of the density", "program": "our DFT code", "known_error": "In our tests on over 100 crystals, our DFT code's and VASP's mean charges of an element differed by 0.01 e in the median, and by about 0.3 e at most, in perchlorates, where our DFT code's match a calculation with all the electrons."}, "notes": ["A Bader charge is not an oxidation state: in a salt it's usually smaller, and in an alloy it also counts how the atoms share the space.", "Our own script averages the atoms' charges, and gives any maximum of the density on a bond between two like atoms of a non-metal or metalloid to those atoms.", "Electrons between the atoms, as in an electride, count as an atom's unless the density has a maximum there."], "structure": {"cell": {"a": 4.167, "c": 10.958}, "sites": [["Sr", "2a", 0, 0, 0], ["Cu", "2a", 0, 0, 0.3776], ["Al", "4b", 0, 0.5, 0.2514], ["Si", "2a", 0, 0, 0.6016]], "relaxed_in": "r²SCAN", "starting_structure": "a calculated one, made by putting other elements into a structure from the Materials Project or the Crystallography Open Database and relaxing it with the learned potential PET-OMat"}, "values": {"mean_charges_e": {"Sr": 1.33, "Cu": -1.76, "Al": 1.24, "Si": -2.05}, "mean_basin_volumes_Å3": {"Sr": 17.8, "Cu": 24.3, "Al": 11.6, "Si": 29.8}}, "ground_state": {"method": "r²SCAN", "program": "our DFT code", "energy_above_hull_meV_per_atom": 0, "magnetic_order": "none"}, "run_times": {"this_property": ["Our DFT code, r²SCAN single point with Bader charges (5 atoms, 864 k-points): 15 s on 4 vCPUs (AMD EPYC)."]}}